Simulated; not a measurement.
{"formula": "Cu2CdSiS4", "space_group": "Pmn2_1", "property": "point defect", "of": {"defect": "Si on Cu's site"}, "method": {"name": "r²SCAN supercell at one k-point, searched from several starting structures in PBEsol, corrected for its size, and set against HSE06's band edges", "program": "VASP 6.6.1, with our DFT code for the band edges and the permittivity, and pydefect 0.10.1 for the correction", "known_error": "This sort of defect wasn't checked systematically, but donors' levels deeper than 0.1 eV were 0.4 eV from measured ones on average, and anion vacancies' 0.6 eV; formation energies were 0.5 eV off for Schottky and Frenkel pairs, nearly all in halides, and a like calculation of neutral oxygen vacancies was 0.8 eV off."}, "notes": ["Charges from +3 to −3 were calculated, in a supercell of 64 atoms whose images lie 11.8 Å apart. There, at one mean-value k-point, away from Γ, VASP relaxed 26 defect structures with PBEsol, and then, with r²SCAN, the best at each charge that the defect held. A relaxation stops, often at its first step in the second functional, once it is predicted to gain under 4 meV more in the first or 8 meV in the second, and that gain is counted. One that runs out of steps may have up to 50 meV left. The size correction (after Kumagai and Oba) uses a static permittivity of 8.5 to 9.7 by axis.", "The remaining notes are on the crystal's structure and ground state.", "r²SCAN puts Cu's and Ag's filled d levels too high, so such a compound's gap is typically 0.6 to 1.1 eV too narrow, and can close."], "values": {"host_band_gap_eV": 2.33, "stable_charges": [3, 1, -1], "transition_levels": [{"charges": "+3/+1", "above_valence_band_eV": 0.46, "below_conduction_band_eV": 1.87}, {"charges": "+1/-1", "above_valence_band_eV": 1.63, "below_conduction_band_eV": 0.7}], "formation_energy_with_fermi_level_at_valence_band_top_eV": {"+3": 0.61, "+2": 1.27, "+1": 1.54, "0": 3.51, "-1": 4.8, "-2": 7.36, "-3": 9.87}, "formation_energy_with_fermi_level_in_mid_gap_eV": 2.7, "growth_for_these_energies": {"favours_the_defect": "most", "chemical_potentials_from_elements_at_0_K_eV": {"Si": -0.15, "Cu": -0.06}, "in_equilibrium_with": ["solid Cu₄Si from our own calculations", "solid SiS₂ from the Materials Project", "solid Cd₂SiS₄ from Alexandria"]}, "opposite_growth": {"chemical_potentials_from_elements_at_0_K_eV": {"Si": -1.18, "Cu": 0.0}, "in_equilibrium_with": ["solid CdS from the Materials Project", "solid Cu₃SiS₄ from Alexandria"], "adds_to_formation_energy_eV": 1.09}, "capture_of_a_carrier": {"charge_before": -1, "captures": "hole", "zero_phonon_line_eV": 1.3, "relaxation_energy_eV": 0.44, "mean_phonon_energy_meV": null, "huang_rhys_factor": null, "classical_barrier_to_nonradiative_capture_eV": null, "emission_peak_if_radiative_eV": 0.86, "emission_width_at_300_K_eV": 0.36}}, "structure": {"cell": {"a": 7.611, "b": 6.44, "c": 6.239}, "sites": [["Cu", "4b", 0.2484, 0.1752, 0], ["Cd", "2a", 0, 0.3468, 0.4969], ["Si", "2a", 0, 0.6809, 0.9934], ["S", "2a", 0, 0.359, 0.9042], ["S", "2a", 0, 0.7086, 0.3361], ["S", "4b", 0.2238, 0.8405, 0.8653]], "relaxed_in": "r²SCAN", "starting_structure": "a calculated one from the Materials Project"}, "ground_state": {"method": "r²SCAN", "program": "our DFT code", "energy_above_hull_meV_per_atom": 0, "magnetic_order": "none"}, "notes_on_the_results": {"notes": ["Aligned by the mean electrostatic potential, HSE06's valence-band top lies 0.75 eV below r²SCAN's, and its conduction-band bottom 0.14 eV above r²SCAN's, whose gap is 1.44 eV with the supercell's settings. Unless it is said below, a deep level stays put while those edges move, so its depth changes by that edge's shift.", "The level (+3/+1) takes more than one electron at once (negative U), and there the charge +2 lies 0.20 eV higher. The level (+1/−1) takes more than one electron at once (negative U), and there the charge 0 lies 0.34 eV higher.", "At a charge of +3, it has 4 S at 2.18 Å, where Cu had 4 S at 2.29 to 2.32 Å. At a charge of +1, it has 3 S at 2.19 to 2.29 Å and 1 Cd at 2.57 Å, where Cu had 4 S at 2.29 to 2.32 Å, and lies 1.3 Å off the site. At a charge of −1, it has 1 S at 2.06 Å, 1 Si at 2.30 Å and 1 Cu at 2.45 Å, where Cu had 4 S at 2.29 to 2.32 Å, and lies 2.3 Å off the site, and one S atom has moved 1.2 Å off its site.", "At a charge of −3 it or the atoms near it can rearrange, but the best such structure that was found misses being stable by 0.40 eV where it comes nearest: it has 1 S at 2.23 Å, 1 Cu at 2.39 Å and 2 Cd at 2.54 to 2.59 Å, where Cu had 4 S at 2.29 to 2.32 Å, and lies 1.8 Å off the site, and one Cd atom has moved 1.9 Å towards the defect's site.", "At a charge of −1 the defect can capture a hole from the valence-band top, which frees 1.30 eV. The atoms then rearrange, by 21.4 amu^½ Å in mass-weighted distance, and give 0.44 eV to phonons, so the emission peaks at 0.86 eV. Of that relaxation, 0.05 eV is the correction for the cell's size, mostly for the ions' polarisation beyond it. The motion and its forces are only those within the cell. An atom moves by 1.5 Å or more, so that distance is too long if a like site lies nearer. By the forces that set off that motion, the phonons' mean energy is 16 meV, and so the Huang–Rhys factor is 28. That makes the band 0.20 eV wide at half its height in the cold, and 0.36 eV at 300 K. The two states' parabolas cross 0.42 eV up, which is the classical barrier to capture without light. Any error in HSE06's gap passes into these energies. This capture is at the level (0/−1), 1.30 eV above the valence-band top and 1.04 eV below the conduction-band bottom. That isn't among the levels above, since the state at a charge of 0 misses being stable by 0.34 eV where it comes nearest. In that state, with one unpaired electron and 40% of the atoms' spin on one Si, it has 3 S at 2.25 to 2.49 Å and 1 Cd at 2.58 Å, where Cu had 4 S at 2.29 to 2.32 Å, and lies 1.0 Å off the site. One pair of parabolas doesn't describe so long a move, so the phonons' energy, the Huang–Rhys factor and the barrier can't be trusted. In our tests in GaN, this method's emission peaks were 0.15 to 0.9 eV too low.", "The size correction reaches 1.8 eV, so the energy at a charge of +3 is less sure. The level (+3/+1) lies inside r²SCAN's own valence band, and would leave the gap if it moved with that edge to HSE06's. At a charge of −1 it has moved so far that it is really an interstitial beside a vacancy. Only the nearest neighbours are listed, so longer bonds may be left out."]}, "run_times": {"this_property": ["Our DFT code, r²SCAN single point (16 atoms, 36 k-points): 34 s on 4 vCPUs (Intel Xeon).", "Our DFT code, HSE06 single point with band energies (16 atoms, 54 k-points, bands at 1 k-point): 2.4 min on 16 vCPUs (Intel Xeon).", "Our DFT code, r²SCAN single point with band energies (16 atoms, 64 k-points, bands at 4 k-points): 17 s on 4 vCPUs (AMD EPYC).", "Our DFT code, r²SCAN DFPT Γ-point phonons, permittivity and Born charges with their ground state (16 atoms, 72 k-points, 72-point k-mesh for the density and further k-points of its own for the field's response): 86 s on 16 vCPUs (AMD EPYC).", "pydefect, finite-size charge corrections, 30 runs: 2 to 3 s each on 4 vCPUs (AMD EPYC), summing to 74 s.", "Its runs, timed or not, include those on the perfect crystal, and any on an element, but not those behind its hull of competing phases."]}}